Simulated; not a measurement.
{"formula": "Sr2AlTaO6", "space_group": "Fm-3m", "property": "electric field gradients and quadrupole couplings", "method": {"name": "r²SCAN", "program": "dft", "known_error": "In our tests on 74 crystals, 83 quadrupole couplings of various elements lay typically 10% from the measured ones, and within 25% four times in five, though small ones can be far off."}, "notes": ["The gradients are for atoms at rest. Vzz is the tensor's principal value of largest size. A coupling is the size of eQVzz/h, for the isotope's tabulated quadrupole moment Q (Stone, IAEA, INDC(NDS)-0833, 2021).", "Spin–orbit coupling is left out, which can move the gradients at and beside Ta. In our tests it moved some heavy elements' by next to nothing, and Bi's in Bi₂Se₃ by over half.", "The remaining notes are on the crystal's structure and ground state.", "In a wide-gap oxide of Ti, V, Nb, Ta, Mo or W, the gap in r²SCAN is typically 0 to 15% below the measured edge of absorption, by our tests.", "With spin–orbit coupling a gap in r²SCAN is usually too narrow, so it needn't be nearer the real one than the gap without."], "structure": {"cell": {"a": 7.787}, "sites": [["Sr", "8c", 0.25, 0.25, 0.25], ["Al", "4a", 0, 0, 0], ["Ta", "4b", 0.5, 0.5, 0.5], ["O", "24e", 0.2457, 0, 0]], "relaxed_in": "r²SCAN", "starting_structure": "a calculated one from the Materials Cloud three-dimensional crystals database, as copied in the data set Massive Atomic Diversity"}, "values": {"sites": {"Sr": {"Vzz_1e21_V_per_m2": 0.0}, "Al": {"Vzz_1e21_V_per_m2": 0.0}, "Ta": {"Vzz_1e21_V_per_m2": 0.0}, "O": {"Vzz_1e21_V_per_m2": 2.11, "asymmetry": 0.0, "Vzz_axis": "along ⟨100⟩ (along its bonds to Al and Ta)", "isotope": "17O", "quadrupole_coupling_size_MHz": 1.31, "highest_NQR_line_MHz": 0.392}}}, "ground_state": {"method": "r²SCAN", "program": "dft", "energy_above_hull_meV_per_atom": 0, "magnetic_order": "none"}, "notes_on_the_results": {"notes": ["By Löwdin's projections, O's p orbital along the axis of Vzz holds 1.64 electrons, and the two across it 1.70 each on average. These counts move charge from anions to cations, so they compare only between sites with like neighbours, and to about 0.03 electron. So small an imbalance says little about the gradient."]}, "run_times": {"this_property": ["r²SCAN single point with electric field gradients (10 atoms, 7×7×7 k-mesh): 3 s on 4 vCPUs (AMD EPYC).", "r²SCAN single point (10 atoms, 7×7×7 k-mesh): 7 s on 4 vCPUs (AMD EPYC).", "Together these used 40 vCPU-seconds."]}}